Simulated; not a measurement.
{"formula": "AcOCl", "space_group": "P4/nmm", "property": "phonon spectrum", "method": {"name": "harmonic phonons by finite displacements in r²SCAN", "program": "The DFT code for the forces and phonopy 4.13 for the interpolation, with our own scripts for the force constants and sums", "known_error": "In our tests of r²SCAN on insulators without moments, the highest optical frequency at Γ, without any longitudinal shift, was typically 1.3% from the measured one (91 crystals) and the entropy at 298 K 1.2% (62), with nine in ten within about 6 and 4%, but one soft polar mode was 30% too low."}, "notes": ["The force constants are from frozen waves at 15 distinct wavevectors, on a superlattice that is at least 22 Å across.", "The LO–TO splitting is from Born charges and ε∞ found by perturbation theory with r²SCAN.", "The optical frequencies at Γ are without the shift of the longitudinal modes.", "The sums over the modes are given whether or not the crystal survives to each temperature, and leave out anharmonicity and thermal expansion.", "An instability between the calculated wavevectors could be missed, as could a weak one to a uniform strain.", "The Debye temperature is that of a Debye spectrum with the same mean frequency, and can lie far from the usual one, which rests on the sound waves.", "The dispersion's lines are in the reciprocal axes of the conventional cell, and run from Γ up to the wave that doubles the primitive cell. A point with * is interpolated, which is least sure for the lowest branches, and can make a real mode imaginary. At ζ = 0 the longitudinal modes have their shift for that direction.", "The vibrations are calculated without spin–orbit coupling, which can shift them with such heavy atoms.", "The remaining notes are on the crystal's structure and ground state.", "The gap in r²SCAN is typically 20 to 30% too narrow, by our tests."], "values": {"has_imaginary_modes": false, "highest_frequency_cm-1": 513, "optical_frequencies_at_gamma_cm-1": [95, 95, 111, 111, 141, 146, 156, 156, 188, 294, 294, 318, 403, 403, 446], "highest_longitudinal_frequency_at_gamma_cm-1": 512, "frequencies_at_zone_boundary_cm-1": {"Z": [32, 32, 62, 89, 89, 113, 113, 123, 155, 155, 186, 210, 294, 294, 318, 403, 403, 513], "R": [71, 71, 80, 80, 116, 116, 133, 133, 154, 154, 177, 177, 336, 336, 353, 353, 442, 442], "X": [80, 80, 83, 83, 125, 125, 134, 134, 146, 146, 174, 174, 334, 334, 354, 354, 448, 448], "A": [92, 92, 100, 100, 109, 109, 156, 156, 163, 163, 166, 166, 284, 284, 293, 293, 493, 493], "M": [92, 92, 100, 100, 103, 103, 155, 155, 166, 166, 170, 170, 284, 284, 293, 293, 500, 500]}, "dispersion_cm-1": {"(ζ, 0, 0)": {"ζ = 0": [0, 0, 0, 95, 95, 111, 141, 141, 146, 157, 157, 188, 294, 318, 403, 403, 446, 454], "ζ = 1/8*": [20, 26, 41, 94, 104, 112, 136, 139, 147, 155, 158, 187, 299, 317, 394, 400, 448, 454], "ζ = 1/4": [42, 49, 74, 92, 117, 123, 127, 137, 145, 150, 160, 184, 312, 317, 377, 390, 448, 452], "ζ = 3/8*": [64, 67, 88, 91, 121, 125, 132, 139, 143, 144, 166, 180, 321, 332, 354, 374, 447, 450], "ζ = 1/2": [80, 80, 83, 83, 125, 125, 134, 134, 146, 146, 174, 174, 334, 334, 354, 354, 448, 448]}, "(ζ, ζ, 0)": {"ζ = 0": [0, 0, 0, 95, 95, 111, 141, 141, 146, 157, 157, 188, 294, 318, 403, 403, 446, 454], "ζ = 1/8*": [29, 33, 57, 100, 106, 110, 136, 136, 148, 156, 158, 186, 290, 317, 390, 390, 452, 461], "ζ = 1/4": [58, 64, 93, 106, 107, 123, 128, 134, 149, 156, 163, 185, 282, 313, 354, 356, 467, 478], "ζ = 3/8*": [81, 86, 99, 103, 104, 110, 148, 148, 155, 161, 168, 179, 280, 302, 308, 313, 489, 494], "ζ = 1/2": [92, 92, 100, 100, 103, 103, 155, 155, 166, 166, 170, 170, 284, 284, 293, 293, 500, 500]}, "(0, 0, ζ)": {"ζ = 0": [0, 0, 0, 95, 95, 111, 111, 146, 157, 157, 188, 203, 294, 294, 318, 403, 403, 512], "ζ = 1/8*": [12, 12, 21, 94, 94, 110, 110, 144, 157, 157, 188, 204, 294, 294, 318, 403, 403, 512], "ζ = 1/4*": [22, 22, 40, 92, 92, 111, 111, 136, 156, 156, 187, 206, 294, 294, 318, 403, 403, 512], "ζ = 3/8*": [29, 29, 55, 90, 90, 112, 112, 128, 155, 155, 186, 209, 294, 294, 318, 403, 403, 513], "ζ = 1/2": [32, 32, 62, 89, 89, 113, 113, 123, 155, 155, 186, 210, 294, 294, 318, 403, 403, 513]}}, "density_of_states": {"bin_width_cm-1": 40, "percent_of_modes": [1, 10, 20, 24, 12, 0, 0, 11, 7, 5, 2, 7, 3]}, "mean_frequency_cm-1": 206, "mean_frequency_by_element_cm-1": {"Ac": 106, "O": 365, "Cl": 146}, "debye_temperature_of_the_mean_frequency_K": 395, "widest_gap_cm-1": 70, "branch_groups": [{"branches": 12, "range_cm-1": [0, 210], "kinetic_energy_percent": {"Cl": 49, "Ac": 49}}, {"branches": 6, "range_cm-1": [280, 513], "kinetic_energy_percent": {"O": 97}}], "zero_point_energy_meV_per_atom": 38.3, "vibrational_free_energy_meV_per_atom": {"50 K": 38, "100 K": 34, "200 K": 16, "298 K": -12, "600 K": -138, "1000 K": -365}, "vibrational_entropy_J_per_K_mol_atoms": {"50 K": 3.5, "100 K": 10.8, "200 K": 22.9, "298 K": 31.4, "600 K": 47.9, "1000 K": 60.4}, "isochoric_heat_capacity_J_per_K_mol_atoms": {"50 K": 7.0, "100 K": 14.1, "200 K": 20.2, "298 K": 22.5, "600 K": 24.3, "1000 K": 24.7}, "isochoric_specific_heat_at_298_K_J_per_g_K": 0.242, "mean_on_site_force_constant_N_per_m": {"Ac": 186, "O": 132, "Cl": 48}, "rms_displacement_along_one_axis_at_298_K_Å": {"Ac": 0.075, "O": 0.086, "Cl": 0.112}, "rms_displacement_along_one_axis_at_0_K_Å": {"Ac": 0.029, "O": 0.057, "Cl": 0.059}, "rms_displacement_by_axis_at_298_K_Å": {"Ac": {"c": 0.079, "perpendicular to c": 0.072}, "O": {"c": 0.095, "perpendicular to c": 0.081}, "Cl": {"c": 0.103, "perpendicular to c": 0.117}}}, "structure": {"origin_choice": 2, "cell": {"a": 4.258, "c": 7.138}, "sites": [["Ac", "2c", 0.25, 0.25, 0.1775], ["O", "2a", 0.75, 0.25, 0], ["Cl", "2c", 0.25, 0.25, 0.632]], "relaxed_in": "r²SCAN", "starting_structure": "a measured one from the Crystallography Open Database"}, "ground_state": {"method": "r²SCAN", "program": "dft", "energy_above_hull_meV_per_atom": 0, "magnetic_order": "none"}, "notes_on_the_results": {"notes": ["The zone's boundary is listed only where a wave doubles the cell. The softest mode there has 92% of its kinetic energy on Ac, and moves the atoms mostly perpendicular to c."]}, "run_times": {"this_property": ["r²SCAN single point, 38 runs: from 7 s (6 atoms, 64 k-points) to 2.6 min (24 atoms, 16 k-points) on 4 vCPUs (AMD EPYC), summing to 44 min.", "r²SCAN single point, 21 runs (48 atoms, 8 k-points): 47 to 66 s each on 16 vCPUs (AMD EPYC), summing to 20 min.", "r²SCAN DFPT permittivity and Born charges with their ground state (6 atoms, 64 k-points, 64-point k-mesh for the field's response in a reduced basis, 288-point k-mesh for the sum of the electric susceptibility): 94 s on 4 vCPUs (AMD EPYC).", "phonopy, phonon spectrum and thermal properties from given force constants (6 atoms): 2 s on 4 vCPUs (AMD EPYC).", "phonopy, phonon density of states from given force constants (6 atoms): 1 s on 4 vCPUs (AMD EPYC).", "phonopy, phonon dispersion from given force constants (6 atoms): 2 s on 4 vCPUs (AMD EPYC).", "Together these used 8.4 vCPU-hours."]}}